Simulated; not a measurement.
{"defect": "a dangling bond on Si, backed by two N and one O", "passivant": "F", "place": "4.1 Å into the amorphous Si₄O₅N₂ from interface 1, Si(001) under Si₄O₅N₂", "stack": "Si₄O₅N₂ on Si(001)", "series": ["one dangling bond's passivants (at H148, a dangling bond on Si, backed by two N and one O) in a stack of Si₄O₅N₂ on Si(001), by the passivant", "F on the dangling bonds in a stack of Si₄O₅N₂ on Si(001)"], "model": "The clean cell has 236 atoms and is 11.5 × 11.5 Å in the plane. It repeats 18 Å of Si and 11 Å of amorphous Si₄O₅N₂, with no vacuum. In the plane the Si has r²SCAN's lattice constant (a = 5.444 Å). The film is one small, fully bonded network of about 2.4 g/cm³, which stands in for the glass. The channel's atoms with one, two and three bonds to O or N number 4, 4 and 1 at interface 1, and 4, 5 and 3 at interface 2. The cell is one of 48 networks that were annealed by switching bonds under a model of springs, with six H atoms on chosen sorts of site. The learned potential PET-MAD relaxed the lowest, and r²SCAN chose among eight for a low energy, a clean gap, a small field in the channel and a usual density. The cell was aged until 47 anneals and pushes with PET-MAD proposed nothing that r²SCAN put 0.01 eV lower. r²SCAN then relaxed its atoms and its period. A real interface has many local structures, and this is only one.", "method": "Plane-wave PAW DFT in our DFT code, with waves that fade out about a cutoff of 510 eV and end at 561, the one k-point (¼, ¼, ¼) and 0.01 eV of Gaussian smearing. The meta-GGA r²SCAN and the screened hybrid HSE06 each relaxed all the atoms, at a fixed lattice. The learned potential PET-MAD, which knows no charge, relaxed 10 starts of the bare defect and 40 with the passivant, and proposed their forms. Rough neutral single points, and then the relaxed states' orbitals, suggested which charges could be stable with the Fermi level between about -1.6 and 2.7 eV on HSE06's scale below. No charge past ±4 was tried, nor past ±2 in a cell that differs from the clean one only by an O atom or an added H. r²SCAN relaxed the likeliest forms, and any that were built by rule, with the charge +1, 0 or −1 when bare and 0 with the passivant. In each charge that the passivated one held, it also relaxed any new form among the lowest two that another learned potential found from those forms and 32 or more distortions. For the passivated defect that search had two rounds, whose starts and forms are counted together, repeats included. The second had more and other distortions, and handed up to twice as many forms to r²SCAN. HSE06 relaxed the lowest of them, and further starts. Each charge's lowest state was then solved again with a free spin and a search for lower electronic states. A charge counts only if it stays at the defect, and its periodic images are removed by this study's own solution of Komsa and Pasquarello's model for layered dielectrics. The single points are only of the charges that HSE06 holds. So small a cell can't show a shallow level. A layer's band edges are calculated apart, in the same functional on a k-mesh, and lined up by the potential at its inner atoms. They are the bulk material's, and lack a thin layer's confinement, though a monolayer's are those of the lone sheet. A crystal's have r²SCAN's shift from spin–orbit coupling, which nothing else has, and a glass's lie in the tails of its bands. No energy has vibrations or temperature.", "known_errors": "Against 10 measured activation energies of H₂'s reaction with dangling bonds and of the H's loss, with zero-point terms, HSE06 was 0.35 eV off on average (16% of their size). That missed our marks, but beat predicting no change between like cases. The others' mean misses were: HISS 0.36 eV (17%), r²SCAN 0.39 eV (18%). At the Si and Ge of a channel, its barriers counted from H₂ in the gas were on average 0.33 eV too low (21%), and its energies to free an H atom 0.48 eV too high (18%). Some of the measured barriers count from H₂ dissolved in the oxide, which could move that first error by 0.1 eV (6%) either way. Those are all in Si, SiGe, SiC or SiO₂, and no other material's, passivant's or step's energy was checked. r²SCAN's anharmonic X–H stretches were on average 2.6% from 12 measured ones, some of them on free surfaces. That failed our check, as it did no better between like cases than predicting no change. Against 10 measured levels of dangling bonds at Si and SiC under SiO₂, HSE06 was 0.58 eV off on average (28% of the gap). That failed our check, as it did no better between like cases than predicting no change. On Si its +1/0 levels were on average 0.31 eV too low (28%), and its 0/−1 levels 0.13 eV too high (12%). On SiC those of a C adatom over a second-layer C, which may not be the measured centre, were 2.01 eV too high (62%). Against 46 measured levels of main-group defects in bulk crystals, placed in the middle of such stacks' channels, HSE06 gave a value for 43, and was 0.13 eV off on average (7% of the gap). That missed our marks, but beat predicting no change between like cases. Against 24 measured levels of transition metals placed likewise, HSE06 was 0.18 eV off on average (13% of the gap). That passed our check. Against 9 measured levels in insulators, which are less surely assigned, HSE06 gave a value for 7, and was 0.54 eV off on average (8% of the insulator's calculated gap), mostly too low. That missed our marks, but beat predicting no change between like cases. Against 36 measured valence offsets at insulators, HSE06 was 0.73 eV off on average (36% of their size), mostly too low. That missed our marks, but beat predicting no change between like cases. HSE06's isotropic hyperfine couplings were a median of 22% from 9 measured ones. That missed our marks, but beat predicting no change between like cases. A 4×4 k-mesh moved r²SCAN's formation energies of seven defects by up to 0.03 eV (about 1%) in a stack on Si that is 12 Å wide, and a Si vacancy's by 0.18 eV (about 5%) in one of 11 Å. The search for forms had one round unless the method says two, and it can miss a lower one, above all in a glass. After one round, a harder search put some charge over 0.1 eV lower in r²SCAN in 18 of 70 random defects, by 0.55 eV on average (19% of those formation energies) and up to 1.3. After two, a third round did so in 8 of 50 others, by 0.47 eV on average (23% of those formation energies) and up to 1.0. A state with fewer than two unpaired electrons had our DFT code's light search for lower electronic states, and its standard one lowered none of 180 such states. In 139 defects, VASP's r²SCAN levels on the same structures differed by 0.02 eV on average (0.8% of the first layer's HSE06 gap). In 73 cases drawn at random, a wider search from another seed found a passivated form over 0.1 eV lower in r²SCAN for 21, by up to 3.44 eV (74% of its binding energy). In 69 cases, VASP's r²SCAN binding energy on the same structures differed by 0.03 eV on average (0.5%).", "notes": ["The stack was built round an H atom at this site, so a larger passivant may have less room than one that was there as the insulator grew.", "In each charge the search preferred forms in which the passivant stays as a cap on that atom. One with other bonds can be lower.", "The lone interstitial: In HSE06's charge −1 it brings the new bond Si171–F237.", "Bare: The defect may have further levels in its own layer's wider gap, since a charge whose orbital lies in the bands of Si can't be kept on it here.", "Bare: At a level outside the gap of Si, one of the two charges would in time give its carrier to those bands. It stays at the defect here, since this thin cell's gap is wider or its own atoms hold it.", "With the passivant: No other charge was run, as no form had an orbital at the defect that could take one in that range. This cell can't show a shallow level.", "With the passivant: The defect may have further levels in its own layer's wider gap, since a charge whose orbital lies in the bands of Si can't be kept on it here."], "conventions": "Edges, levels and orbitals count from each functional's own valence edge of Si, where that layer comes nearest to the bare defect, though a lone interstitial inside that layer counts from the edge at its own place. A built-in field makes that edge vary with depth, which moves any energy that changes the charge. A binding energy is what it takes to remove the passivant, and a reaction energy is negative where passivation gives energy off. An energy at an edge or at mid-gap has the Fermi level there in Si, and each defect in its lowest held charge. Atoms keep their numbers in the clean stack, added ones follow those, and z runs across the layers. Each near atom is at its periodic image nearest the defect, so a bond may cross the cell's edge. An IAO charge is an atom's charge in our DFT code's intrinsic atomic orbitals.", "band_edges_eV": {"HSE06": {"Si": {"valence": 0.0, "conduction": 1.13}, "amorphous Si₄O₅N₂": {"valence": -2.36, "conduction": 3.64}}, "HISS": {"Si": {"valence": 0.0, "conduction": 1.41}, "amorphous Si₄O₅N₂": {"valence": -2.69, "conduction": 4.17}}, "TASK": {"Si": {"valence": 0.0, "conduction": 1.0}, "amorphous Si₄O₅N₂": {"valence": -2.26, "conduction": 4.36}}, "r²SCAN": {"Si": {"valence": 0.0, "conduction": 0.76}, "amorphous Si₄O₅N₂": {"valence": -1.97, "conduction": 3.07}}, "G₀W₀ from HSE06, in the bulk crystal, on HSE06's scale, with no like correction to the defect's levels": {"known_error": "G₀W₀'s edges aren't shown to be better than the hybrids'. It has no vertex terms or vibrations, its gap of Si is 1.41 eV, or 26% over the 1.12 measured at room temperature, and a start from r²SCAN made seven crystals' gaps 6 to 15% narrower.", "Si": {"valence": -0.55, "conduction": 0.86}}}, "binding_energy_eV": {"against a free F atom": {"with both in charge 0": {"HSE06": 5.44, "HISS": 5.6, "r²SCAN": 5.6}, "at the valence edge": {"HSE06": 5.44, "HISS": 5.55, "r²SCAN": 5.6}, "at mid-gap": {"HSE06": 5.44, "HISS": 5.6, "r²SCAN": 5.6}, "at the conduction edge": {"HSE06": 5.44, "HISS": 5.6, "r²SCAN": 5.6}}, "against interstitial F, as found at one place 4.7 Å into the amorphous Si₄O₅N₂": {"at the valence edge, where HSE06 gives that the charge −1": {"HSE06": 2.52, "r²SCAN": 2.09}, "at mid-gap, where HSE06 gives that the charge −1": {"HSE06": 1.95, "r²SCAN": 1.71}, "at the conduction edge, where HSE06 gives that the charge −1": {"HSE06": 1.39, "r²SCAN": 1.33}}}, "reaction_energy_at_mid-gap_eV": {"exchanging atoms with F₂ molecules": {"HSE06": -4.66, "HISS": -4.95, "r²SCAN": -4.75}, "from HF, giving off 1/2 H₂": {"HSE06": -1.76, "HISS": -1.91, "r²SCAN": -1.93}}, "effect on the gap of Si": {"bare, it is neutral across the gap; with the passivant, it is neutral across the gap": ["HSE06", "r²SCAN"], "bare, it has a deep level in the gap; with the passivant, it is neutral across the gap": ["HISS"]}, "lowest_held_charges_as_the_Fermi_level_rises_through_that_gap": {"bare": {"HSE06": ["0"], "HISS": ["+1", "0"], "TASK": ["0"], "r²SCAN": ["0"]}, "passivated": {"HSE06": ["0"], "HISS": ["0"], "r²SCAN": ["0"]}}, "charge_transition_levels_eV": {"bare": {"+1/0": {"HSE06": -0.12, "HISS": 0.05, "TASK": -0.55, "r²SCAN": -0.46}, "0/−1": {"HSE06": 1.31, "HISS": 1.68, "TASK": 1.19, "r²SCAN": 1.07}}, "passivated": "No deep level was found."}, "agreement_of_the_functionals": {"spread_of_the_binding_energy_at_mid-gap": "0.16 eV, or 3% of HSE06's binding energy", "all_give_the_reaction_with_the_elements_one_sign": true, "all_give_one_effect_on_the_gap": false}, "bare_at_mid-gap_in_HSE06": [{"charge": "0", "net_spin_moment_mu_B": 1, "atoms": [{"atom": "Si147", "bonds_angstrom": {"O186": 1.632, "N140": 1.735, "N132": 1.782}, "bond_angles_degrees": [88.8, 110.2, 124.1], "iao_charge": 1.22, "iao_charge_in_the_clean_stack": 1.41}], "largest_move_of_a_host_atom_angstrom": {"within 5 Å": 1.08, "beyond": 0.09}, "hirshfeld_spins": {"Si147": 0.67}, "hyperfine_couplings_MHz": [{"atom": "Si147", "isotope": "Si-29", "isotropic": -1045.5, "principal_values": [-1158.6, -990.1, -987.8]}, {"atom": "O186", "isotope": "O-17", "isotropic": -111.1, "principal_values": [-132.0, -101.5, -99.6]}, {"atom": "N132", "isotope": "N-14", "isotropic": 31.8, "principal_values": [27.7, 28.0, 39.7]}, {"atom": "Si183", "isotope": "Si-29", "isotropic": -28.6, "principal_values": [-32.6, -26.6, -26.6]}], "localised_orbitals": [{"eV": -0.97, "spin": "up", "filling": 1.0, "share_on_the_near_atoms": 0.84, "largest_shares": {"Si147": 0.5, "N132": 0.1, "N140": 0.08, "O186": 0.08}}, {"eV": 2.08, "spin": "down", "filling": 0.0, "share_on_the_near_atoms": 0.43, "largest_shares": {"Si147": 0.26}}], "included_correction_for_periodic_images_eV": 0.0}], "passivated_in_HSE06": [{"charge": "0", "net_spin_moment_mu_B": 0, "atoms": [{"atom": "F237", "bonds_angstrom": {"Si147": 1.597}, "iao_charge": -0.55}, {"atom": "Si147", "bonds_angstrom": {"F237": 1.597, "O186": 1.616, "N140": 1.701, "N132": 1.775}, "bond_angles_degrees": [89.6, 100.5, 101.6, 111.6, 117.6, 134.8], "iao_charge": 1.74, "iao_charge_in_the_clean_stack": 1.41}], "new_bonds_angstrom": {"Si147–F237": 1.6}, "largest_move_of_a_host_atom_angstrom": {"within 5 Å": 0.1, "beyond": 0.03}, "included_correction_for_periodic_images_eV": 0.0, "near_atoms_angstrom": {"Si147": [0.54, 0.59, 0.0], "F237": [-0.54, -0.59, 0.0], "O186": [0.57, 0.96, 1.58], "N132": [0.12, 1.47, -1.48], "N140": [2.0, 0.1, -0.71], "Si163": [1.18, 0.26, -2.28], "N139": [0.21, -1.15, -2.5], "O209": [-0.85, -1.14, 2.41], "Si183": [0.22, -0.03, 2.88], "N134": [-2.31, 0.45, -2.13], "Si180": [-1.44, 1.99, -2.03], "Si118": [-1.51, -1.1, -2.7], "Si155": [-2.35, -1.73, 2.12], "O212": [-2.82, -2.27, 0.63], "O215": [2.06, -2.89, -1.26], "Si167": [3.69, 0.13, -0.82], "Si160": [1.08, -2.66, -2.52], "N129": [-2.15, -2.61, -2.0], "Si171": [-3.44, -2.42, -0.87]}}], "run_times": ["r²SCAN relaxation in our DFT code, 25 runs (235 to 237 atoms): 53 to 553 s each on 16 vCPUs (AMD EPYC, AMD EPYC 9755, AMD EPYC 9R45, Intel Xeon, Intel Xeon 6975P-C).", "search of the defect's forms with the learned potential PET-MAD, 5 runs (235 to 237 atoms): 206 to 495 s each on 16 vCPUs (AMD EPYC, Intel Xeon).", "r²SCAN single point with a search for lower states in our DFT code, 6 runs (235 to 237 atoms): 84 to 280 s each on 16 vCPUs (AMD EPYC, Intel Xeon).", "r²SCAN rough single points on the proposed forms in our DFT code, 8 runs (235 to 237 atoms): 53 to 331 s each on 16 vCPUs (AMD EPYC, AMD EPYC 9755, AMD EPYC 9R45, Intel Xeon, Intel Xeon 6975P-C).", "HSE06 relaxation in our DFT code, 3 runs (236 to 237 atoms): 225 to 339 s each on 16 vCPUs (AMD EPYC, AMD EPYC 9755).", "HSE06 single point with a search for lower states in our DFT code, 4 runs (235 to 236 atoms): 29 to 38 s each on one H200.", "HSE06 relaxation in our DFT code, 3 runs (235 atoms): 14 to 23 s each on one H200.", "HISS single point with a search for lower states in our DFT code, 4 runs (235 to 236 atoms): 46 to 55 s each on one H200.", "TASK single point with a search for lower states in our DFT code, 4 runs (235 to 236 atoms): 90 to 179 s each on 16 vCPUs (AMD EPYC).", "relaxations with a learned potential, and not DFT, 4 runs (236 to 237 atoms): 6 to 15 s each on one shared H100.", "HSE06 single point with a search for lower states in our DFT code, 2 runs (236 to 237 atoms): 1,010 to 1,132 s each on 32 vCPUs (AMD EPYC 9755, Intel Xeon).", "HISS single point with a search for lower states in our DFT code (236 atoms): 800 s on 32 vCPUs (Intel Xeon)."]}